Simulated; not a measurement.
{"formula": "Tl3InV2Cl9", "space_group": "C2/m", "property": "relaxed structure and formation energy", "method": {"name": "r²SCAN+U+rVV10 (U = 1 eV on V)", "program": "our DFT code", "known_error": "On oxides and halides with a U in our tests, it missed measured formation enthalpies by 0.03 eV per atom and volumes by 2% on average. Its competing phases and elements may have used any of our builds. Put on one zero, their energies agreed within 0.13 meV per atom in nine of ten, but about one magnetic run in fifty ended in another state."}, "notes": ["A learned potential took the relaxation's first steps, and DFT finished it. No distortion of lower symmetry was looked for, except any that an order of spins or orbitals brings, so the crystal may be unstable against one.", "The values with spin–orbit coupling rest on a further run, with no atom moved and the spins started along c. All the others leave it out. In our tests on six compounds, our DFT code and VASP differed by 0.01 eV per atom on average in the coupling's effect on the formation energy.", "The hull is built from a list of measured and predicted phases of these elements, in the same method. Most of those were relaxed by a learned potential and then loosely by DFT, which in a few left the potential's cell as it was.", "The energies of the metals with a U, and of O₂, F₂ and Cl₂, each have a shift that is fitted to measured formation enthalpies.", "A label such as Tl1 counts that element's sites, in the structure's order.", "The formation energy is relative to hcp Tl, fcc In, V's fitted energy and Cl₂'s fitted energy.", "Our list of phases has no other structure of this formula, so none was compared.", "Its gap is called direct or indirect in the zone of the magnetic cell, which is twice as large as the crystal's primitive cell and folds its bands.", "In our tests on five chlorides and bromides, the gap in r²SCAN with a U was up to 1.5 eV too narrow.", "r²SCAN+U+rVV10 can choose the wrong magnetic order, or give one to a crystal that really has none.", "With a U, an order of the d orbitals can distort a crystal far more than it really does."], "caution": "Some of these results are doubtful; see the notes after them.", "structure": {"cell": {"a": 12.016, "b": 7.019, "c": 9.912, "beta": 91.24}, "sites": [["Tl", "2a", 0, 0, 0], ["Tl", "4i", 0.3255, 0, 0.2685], ["In", "2c", 0, 0, 0.5], ["V", "4i", 0.3334, 0, 0.8497], ["Cl", "2b", 0, 0.5, 0], ["Cl", "4e", 0.25, 0.25, 0], ["Cl", "4i", 0.1634, 0, 0.7281], ["Cl", "8j", 0.0911, 0.2542, 0.2838]], "relaxed_in": "r²SCAN+U+rVV10 (U = 1 eV on V)", "before_relaxation": {"source": "a calculated one from the Alexandria database", "space_group": "P-3m1", "cell": {"a": 7.093, "c": 10.065}, "sites": [["Tl", "1a", 0, 0, 0], ["Tl", "2d", "1/3", "2/3", 0.2624], ["In", "1b", 0, 0, 0.5], ["V", "2d", "1/3", "2/3", 0.8509], ["Cl", "3e", 0.5, 0, 0], ["Cl", "6i", 0.1726, 0.8274, 0.7227]]}}, "values": {"formation_energy_eV_per_atom": -1.27, "energy_above_hull_meV_per_atom": 117, "band_gap_eV": 0.09, "gap_is_direct": false, "least_direct_gap_eV": 0.11, "density_g_per_cm3": 4.57, "volume_Å3_per_atom": 27.86, "magnetic_order": "antiferromagnetic", "kind_of_order_is_decided_in_this_method": true, "net_moment_μB_per_formula_unit": 0.0, "formation_energy_with_spin_orbit_eV_per_atom": -1.23, "band_gap_with_spin_orbit_eV": 0.08, "dimensions_of_bonding": 3, "is_polar": false, "nearest_neighbours_Å": {"V–Cl": 2.35, "In–Cl": 2.96, "Tl–Cl": 3.3}, "neighbours": {"Tl1": "12 Cl at 3.37 to 3.51 Å [TlCl₁₂ cuboctahedron]", "Tl2": "9 Cl at 3.30 to 3.63 Å", "In": "6 Cl (2 at 2.96 and 4 at 3.01 Å)", "V": "6 Cl at 2.35 to 2.52 Å [VCl₆ octahedron, angles 87 to 94°]", "Cl1 and Cl2": "2 V at 2.47 to 2.52 Å (180° apart) and 4 Tl at 3.30 to 3.51 Å", "Cl3 and Cl4": "1 V at 2.35 to 2.37 Å, 1 In at 2.96 to 3.01 Å and 3 Tl at 3.34 to 3.63 Å"}, "lowest_mixture_of_other_formulas": [{"formula": "TlVCl3", "space_group": "Pnma", "share_of_atoms": 0.583, "formation_energy_eV_per_atom": -1.459, "structure_is_by_analogy": true}, {"formula": "Tl3InCl6", "space_group": "P4_2/m", "share_of_atoms": 0.278, "formation_energy_eV_per_atom": -1.291, "structure_is_by_analogy": true}, {"formula": "In7Cl9", "space_group": "Pa-3", "share_of_atoms": 0.089, "formation_energy_eV_per_atom": -1.074, "structure_is_from": "the Materials Project"}, {"formula": "VCl2", "space_group": "P-3m1", "share_of_atoms": 0.05, "formation_energy_eV_per_atom": -1.623, "structure_is_from": "the Materials Project"}], "energy_above_that_mixture_meV_per_atom": 117}, "notes_on_the_results": {"notes": ["The crystal's relaxation began in space group P-3m1 with 15 atoms in the primitive cell, and didn't keep that symmetry.", "Through its 12 Cl, Tl1 shares faces with 6 Tl, 2 In and 6 V, and corners with 6 Tl. Through its 9 Cl, Tl2 shares faces with 3 Tl and 4 V, edges with 3 In, and corners with 9 Tl. Through its 6 Cl, In shares faces with 2 Tl, edges with 6 Tl, and corners with 6 V. Through its 6 Cl, V shares faces with 7 Tl, and corners with 3 In and 3 V (V–Cl–V 180°).", "Occupations of the d shells' natural orbitals, out of 1 for each spin, with U = 1 eV on V: V, majority 0.99 × 2, 0.59, 0.23, 0.21 and minority 0.18, 0.17, 0.06, 0.05 × 2.", "The electrons with a U may settle in several states, and this is the lowest that a search found in this cell. The orbitals with a U have less symmetry than the starting structure, and the atoms were free to follow.", "Spin–orbit coupling changes the gap by at most a third, and on average narrows the direct gaps by under a third of the least one, so the bands are taken not to be inverted by it. Its band edges weren't searched for again with spin–orbit coupling, so its gap with that may be too wide."]}, "run_times": {"relaxation_and_ground_state": ["The learned potential PET-OMat, first guess at the structure, which DFT may not use (15 atoms): 13 s on 4 vCPUs (AMD EPYC).", "Our DFT code, r²SCAN+U+rVV10 single point, 5 runs (15 atoms): from 24 s (24 k-points, spin-polarised) to 76 s (48 k-points, light settings) on 4 vCPUs (Intel Xeon), summing to 3.1 min.", "Our DFT code, r²SCAN+U+rVV10 single point, 17 runs (spin-polarised): from 14 s (15 atoms, 48 k-points, light settings) to 60 s (60 atoms, 12 k-points, light settings) on 16 vCPUs, summing to 8.3 min.", "Our DFT code, r²SCAN+U+rVV10 search for the lowest filling of the orbitals, 3 runs (15 atoms, spin-polarised, light settings): from 5.9 min (8 k-points) to 24 min (9 k-points) on 4 vCPUs (Intel Xeon), summing to 37 min.", "Our DFT code, r²SCAN+U+rVV10 search for the lowest filling of the orbitals (30 atoms, 4 k-points, spin-polarised, light settings): 71 s on 16 vCPUs (Intel Xeon).", "Our DFT code, r²SCAN+U+rVV10 relaxation, 10 runs (spin-polarised): from 60 s (15 atoms, 96 k-points, 5 steps) to 3.2 min (30 atoms, 128 k-points, 2 steps) on 16 vCPUs, summing to 18 min.", "Our DFT code, r²SCAN+U+rVV10 single point with band energies, 3 runs (30 atoms, spin-polarised): from 48 s (40 k-points, bands at 14 k-points) to 12 min (128 k-points, bands at 186 k-points) on 16 vCPUs (Intel Xeon), summing to 15 min.", "Our DFT code, r²SCAN+U+rVV10+SOC single point with band energies (30 atoms, 40 k-points, bands at 14 k-points): 3.2 min on 16 vCPUs (Intel Xeon).", "Together these used 15 vCPU-hours."]}}